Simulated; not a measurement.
{"series": "infrared bands: on Si(100)-(2×1), with one H on each dimer atom: a precursor of Si binds at Si–H and loses OMe as MeOH", "what_changes": "the rest of the precursor", "about": "These values are gathered from the members' own records, and the series may have further members that aren't given here. A pair of members is compared in the methods that have both. The methods disagree on it if two put it in opposite orders, each by more than any stated margin, and it's otherwise too close to tell if one is within that margin. Signs are counted likewise. A percentage is null where the mean size is within the margin. Agreement between methods doesn't show that they're right.", "quantities": [{"quantity": "the harmonic wavenumber of the mean C–H stretch of CH₃ on O, after the step, in cm⁻¹", "methods_and_checks": ["Plane-wave PAW DFT on slabs in VASP 6.6.1, with each method's force constants at its own minimum, for the atoms around the named group alone. In the quantity's name, M stands for an added group's central atom, A for one of the face's own atoms other than C, N, O or a chalcogen, and Hal for a halogen. A mean is over r²SCAN+rVV10's modes of that motion, by our code's assignment, whatever their phase or intensity, so neither it nor a highest mode need be where a member's band peaks. The other methods' modes are matched to those. Anharmonicity, which these values lack, lowers a stretch of H by about 4%, or more if it's hydrogen-bonded. Against 31 measured bands of groups on semiconductors, r²SCAN+rVV10's wavenumbers (with anharmonicity for stretches of H, and otherwise harmonic) are a median 0.6% off, or 12 cm⁻¹, with 12 too high. 30 are within 6%, and the worst is 7% off. Of 23 differences of 20 cm⁻¹ or more between like bands, 23 have the right sign, and their median error is 30%. That passed our marks, which were a median of 2.5%, nine in ten within 6%, four signs in five, and differences to 50%."], "members": [{"member": "Si(nPr)(OMe)₃", "r²SCAN+rVV10": 3036.0, "rev-vdW-DF2": 2952.0, "PBEsol": 2954.0}, {"member": "SiPh(OMe)₃", "r²SCAN+rVV10": 3039.0, "rev-vdW-DF2": 2953.0, "PBEsol": 2960.0}], "agreement": {"margin": 10.0, "all methods": {"on_each_member's_sign": {"agree": 2, "disagree": 0}, "on_each_pair's_order": {"agree": 0, "disagree": 0, "too_close_to_tell": 1}}, "rev-vdW-DF2 against r²SCAN+rVV10": {"on_each_member's_sign": {"agree": 2, "disagree": 0}, "on_each_pair's_order": {"agree": 0, "disagree": 0, "too_close_to_tell": 1}, "mean_difference": -85.0, "mean_absolute_difference_as_percent_of_the_mean_size": 2.8, "mean_absolute_difference_in_changes_between_members_as_percent_of_their_mean_size": null}, "PBEsol against r²SCAN+rVV10": {"on_each_member's_sign": {"agree": 2, "disagree": 0}, "on_each_pair's_order": {"agree": 0, "disagree": 0, "too_close_to_tell": 1}, "mean_difference": -80.5, "mean_absolute_difference_as_percent_of_the_mean_size": 2.7, "mean_absolute_difference_in_changes_between_members_as_percent_of_their_mean_size": null}}}, {"quantity": "the harmonic wavenumber of the mean umbrella of CH₃ on O, after the step, in cm⁻¹", "methods_and_checks": ["Plane-wave PAW DFT on slabs in VASP 6.6.1, with each method's force constants at its own minimum, for the atoms around the named group alone. In the quantity's name, M stands for an added group's central atom, A for one of the face's own atoms other than C, N, O or a chalcogen, and Hal for a halogen. A mean is over r²SCAN+rVV10's modes of that motion, by our code's assignment, whatever their phase or intensity, so neither it nor a highest mode need be where a member's band peaks. The other methods' modes are matched to those. Anharmonicity, which these values lack, lowers a stretch of H by about 4%, or more if it's hydrogen-bonded. Against 31 measured bands of groups on semiconductors, r²SCAN+rVV10's wavenumbers (with anharmonicity for stretches of H, and otherwise harmonic) are a median 0.6% off, or 12 cm⁻¹, with 12 too high. 30 are within 6%, and the worst is 7% off. Of 23 differences of 20 cm⁻¹ or more between like bands, 23 have the right sign, and their median error is 30%. That passed our marks, which were a median of 2.5%, nine in ten within 6%, four signs in five, and differences to 50%."], "members": [{"member": "Si(nPr)(OMe)₃", "r²SCAN+rVV10": 1462.0, "rev-vdW-DF2": 1420.0, "PBEsol": 1396.0}, {"member": "SiPh(OMe)₃", "r²SCAN+rVV10": 1464.0, "rev-vdW-DF2": 1421.0, "PBEsol": 1397.0}], "agreement": {"margin": 10.0, "all methods": {"on_each_member's_sign": {"agree": 2, "disagree": 0}, "on_each_pair's_order": {"agree": 0, "disagree": 0, "too_close_to_tell": 1}}, "rev-vdW-DF2 against r²SCAN+rVV10": {"on_each_member's_sign": {"agree": 2, "disagree": 0}, "on_each_pair's_order": {"agree": 0, "disagree": 0, "too_close_to_tell": 1}, "mean_difference": -42.5, "mean_absolute_difference_as_percent_of_the_mean_size": 2.9, "mean_absolute_difference_in_changes_between_members_as_percent_of_their_mean_size": null}, "PBEsol against r²SCAN+rVV10": {"on_each_member's_sign": {"agree": 2, "disagree": 0}, "on_each_pair's_order": {"agree": 0, "disagree": 0, "too_close_to_tell": 1}, "mean_difference": -66.5, "mean_absolute_difference_as_percent_of_the_mean_size": 4.5, "mean_absolute_difference_in_changes_between_members_as_percent_of_their_mean_size": null}}}, {"quantity": "the harmonic wavenumber of the highest heavy-atom stretch of CH₃ on O, after the step, in cm⁻¹", "methods_and_checks": ["Plane-wave PAW DFT on slabs in VASP 6.6.1, with each method's force constants at its own minimum, for the atoms around the named group alone. In the quantity's name, M stands for an added group's central atom, A for one of the face's own atoms other than C, N, O or a chalcogen, and Hal for a halogen. A mean is over r²SCAN+rVV10's modes of that motion, by our code's assignment, whatever their phase or intensity, so neither it nor a highest mode need be where a member's band peaks. The other methods' modes are matched to those. Anharmonicity, which these values lack, lowers a stretch of H by about 4%, or more if it's hydrogen-bonded. Against 31 measured bands of groups on semiconductors, r²SCAN+rVV10's wavenumbers (with anharmonicity for stretches of H, and otherwise harmonic) are a median 0.6% off, or 12 cm⁻¹, with 12 too high. 30 are within 6%, and the worst is 7% off. Of 23 differences of 20 cm⁻¹ or more between like bands, 23 have the right sign, and their median error is 30%. That passed our marks, which were a median of 2.5%, nine in ten within 6%, four signs in five, and differences to 50%."], "members": [{"member": "Si(nPr)(OMe)₃", "r²SCAN+rVV10": 1104.0, "rev-vdW-DF2": 1073.0, "PBEsol": 1091.0}, {"member": "SiPh(OMe)₃", "r²SCAN+rVV10": 1100.0, "rev-vdW-DF2": 1068.0, "PBEsol": 1092.0}], "agreement": {"margin": 10.0, "all methods": {"on_each_member's_sign": {"agree": 2, "disagree": 0}, "on_each_pair's_order": {"agree": 0, "disagree": 0, "too_close_to_tell": 1}}, "rev-vdW-DF2 against r²SCAN+rVV10": {"on_each_member's_sign": {"agree": 2, "disagree": 0}, "on_each_pair's_order": {"agree": 0, "disagree": 0, "too_close_to_tell": 1}, "mean_difference": -31.5, "mean_absolute_difference_as_percent_of_the_mean_size": 2.9, "mean_absolute_difference_in_changes_between_members_as_percent_of_their_mean_size": null}, "PBEsol against r²SCAN+rVV10": {"on_each_member's_sign": {"agree": 2, "disagree": 0}, "on_each_pair's_order": {"agree": 0, "disagree": 0, "too_close_to_tell": 1}, "mean_difference": -10.5, "mean_absolute_difference_as_percent_of_the_mean_size": 1.0, "mean_absolute_difference_in_changes_between_members_as_percent_of_their_mean_size": null}}}]}